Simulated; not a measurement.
{"formula": "ZrGe2O6", "space_group": "C2/c", "property": "phonon spectrum", "method": {"name": "harmonic phonons by finite displacements in r²SCAN", "program": "The DFT code for the forces and phonopy 4.13 for the interpolation, with our own scripts for the force constants and sums", "known_error": "In our tests of r²SCAN on insulators without moments, the highest optical frequency at Γ, without any longitudinal shift, was typically 1.3% from the measured one (91 crystals) and the entropy at 298 K 1.2% (62), with nine in ten within about 6 and 4%, but one soft polar mode was 30% too low."}, "notes": ["The force constants are from frozen waves at 6 distinct wavevectors, on a superlattice that is at least 11 Å across.", "The LO–TO splitting is from Born charges and ε∞ found by perturbation theory with r²SCAN.", "The optical frequencies at Γ are without the shift of the longitudinal modes.", "The sums over the modes are given whether or not the crystal survives to each temperature, and leave out anharmonicity and thermal expansion.", "An instability between the calculated wavevectors could be missed, as could a weak one to a uniform strain.", "The Debye temperature is that of a Debye spectrum with the same mean frequency, and can lie far from the usual one, which rests on the sound waves.", "Wavevectors q are in the reciprocal axes of the conventional cell.", "The remaining notes are on the crystal's structure and ground state.", "The gap in r²SCAN is typically 20 to 30% too narrow, by our tests."], "caution": "Some of these results are doubtful; see the notes after them.", "structure": {"cell": {"a": 10.239, "b": 9.358, "c": 5.659, "beta": 109.38}, "sites": [["Zr", "4e", 0, 0.1094, 0.25], ["Ge", "8f", 0.2014, 0.4182, 0.2507], ["O", "8f", 0.1159, 0.0618, 0.6303], ["O", "8f", 0.1339, 0.492, 0.9538], ["O", "8f", 0.1455, 0.2426, 0.23]], "relaxed_in": "r²SCAN", "starting_structure": "a calculated one from the Alexandria database"}, "values": {"has_imaginary_modes": null, "highest_frequency_cm-1": 990, "optical_frequencies_at_gamma_cm-1": [57, 58, 80, 102, 131, 138, 140, 155, 164, 181, 183, 195, 204, 208, 228, 234, 251, 260, 261, 285, 294, 296, 310, 311, 322, 359, 360, 388, 394, 400, 431, 466, 470, 488, 491, 521, 528, 531, 531, 674, 682, 722, 749, 801, 854, 863, 875, 880, 912, 972, 975], "highest_longitudinal_frequency_at_gamma_cm-1": 990, "frequencies_at_zone_boundary_cm-1": {"q = (1, 0, 0)": [11, 39, 80, 81, 86, 91, 106, 125, 137, 154, 180, 183, 193, 206, 213, 220, 226, 243, 246, 258, 259, 278, 280, 282, 297, 297, 308, 330, 336, 336, 392, 393, 401, 443, 453, 464, 470, 506, 528, 531, 547, 555, 679, 706, 722, 800, 814, 863, 871, 877, 880, 970, 972, 981], "q = (1/2, 1/2, 1/2)": [26, 69, 69, 92, 100, 127, 131, 143, 156, 162, 175, 180, 186, 196, 197, 211, 217, 220, 230, 245, 249, 270, 276, 292, 294, 309, 319, 322, 355, 358, 392, 406, 407, 432, 471, 481, 492, 504, 505, 530, 536, 537, 678, 685, 738, 752, 812, 812, 880, 886, 955, 958, 968, 974], "q = (1/2, 1/2, 0)": [49, 49, 57, 73, 81, 93, 97, 127, 132, 141, 145, 167, 196, 202, 206, 219, 226, 231, 248, 248, 261, 268, 277, 287, 295, 306, 315, 321, 347, 352, 391, 399, 417, 439, 457, 463, 480, 505, 529, 530, 532, 558, 679, 722, 733, 757, 800, 858, 875, 880, 911, 948, 976, 978], "q = (1, 0, 1/2)": [61, 61, 104, 104, 118, 118, 140, 140, 161, 161, 179, 179, 195, 195, 206, 206, 228, 228, 241, 241, 266, 266, 290, 290, 306, 306, 313, 313, 343, 343, 399, 399, 429, 429, 459, 459, 494, 494, 515, 515, 544, 544, 687, 687, 750, 750, 812, 812, 887, 887, 963, 963, 968, 968], "q = (0, 0, 1/2)": [69, 69, 87, 87, 97, 97, 129, 129, 140, 140, 174, 174, 186, 186, 199, 199, 218, 218, 241, 241, 254, 254, 281, 281, 297, 297, 336, 336, 371, 371, 389, 389, 414, 414, 487, 487, 495, 495, 526, 526, 530, 530, 684, 684, 737, 737, 812, 812, 879, 879, 953, 953, 971, 971]}, "dispersion_cm-1": {"(ζ, 0, 0)": {"ζ = 0": [0, 0, 0, 57, 58, 80, 102, 131, 138, 139, 158, 164, 183, 184, 195, 209, 228, 234, 236, 251, 260, 261, 285, 294, 296, 310, 311, 332, 359, 360, 388, 399, 400, 431, 470, 479, 488, 517, 521, 528, 531, 531, 682, 722, 749, 791, 801, 863, 874, 880, 903, 912, 972, 975], "ζ = 1/2*": [40, 50, 54, 65, 73, 83, 108, 122, 133, 146, 152, 177, 193, 199, 203, 216, 222, 241, 245, 253, 256, 266, 279, 288, 292, 308, 311, 335, 343, 353, 393, 395, 406, 441, 455, 468, 479, 512, 528, 531, 538, 541, 678, 723, 727, 798, 803, 866, 874, 879, 881, 948, 972, 978], "ζ = 1": [11, 39, 80, 81, 86, 91, 106, 125, 137, 154, 180, 183, 193, 206, 213, 220, 226, 243, 246, 258, 259, 278, 280, 282, 297, 297, 308, 330, 336, 336, 392, 393, 401, 443, 453, 464, 470, 506, 528, 531, 547, 555, 679, 706, 722, 800, 814, 863, 871, 877, 880, 970, 972, 981]}, "(0, ζ, 0)": {"ζ = 0": [0, 0, 0, 57, 58, 80, 102, 131, 138, 146, 155, 164, 181, 183, 197, 204, 209, 230, 234, 251, 261, 261, 285, 294, 296, 311, 322, 327, 359, 387, 394, 396, 400, 431, 466, 470, 488, 491, 528, 531, 531, 594, 674, 682, 722, 749, 801, 854, 875, 880, 912, 959, 975, 990], "ζ = 1/2*": [8, 63, 65, 77, 86, 87, 100, 123, 141, 147, 147, 181, 187, 191, 207, 207, 221, 228, 248, 251, 258, 267, 285, 292, 293, 308, 313, 321, 347, 356, 394, 396, 415, 434, 453, 468, 477, 503, 529, 530, 537, 579, 681, 687, 722, 773, 803, 860, 876, 879, 894, 963, 974, 987], "ζ = 1": [11, 39, 80, 81, 86, 91, 106, 125, 137, 154, 180, 183, 193, 206, 213, 220, 226, 243, 246, 258, 259, 278, 280, 282, 297, 297, 308, 330, 336, 336, 392, 393, 401, 443, 453, 464, 470, 506, 528, 531, 547, 555, 679, 706, 722, 800, 814, 863, 871, 877, 880, 970, 972, 981]}, "(0, 0, ζ)": {"ζ = 0": [0, 0, 0, 57, 58, 80, 102, 131, 138, 139, 155, 164, 181, 183, 195, 208, 209, 228, 234, 251, 260, 271, 285, 294, 296, 310, 311, 338, 359, 360, 388, 400, 431, 439, 470, 488, 490, 520, 521, 528, 531, 531, 682, 696, 722, 749, 801, 855, 863, 880, 912, 958, 972, 975], "ζ = 1/4*": [38, 47, 64, 74, 102, 106, 119, 127, 134, 145, 153, 162, 172, 191, 196, 206, 217, 218, 229, 252, 260, 264, 283, 287, 296, 311, 314, 339, 350, 378, 391, 396, 418, 432, 474, 487, 487, 517, 522, 522, 532, 535, 682, 691, 726, 747, 803, 830, 867, 898, 915, 965, 971, 973], "ζ = 1/2": [69, 69, 87, 87, 97, 97, 129, 129, 140, 140, 174, 174, 186, 186, 199, 199, 218, 218, 241, 241, 254, 254, 281, 281, 297, 297, 336, 336, 371, 371, 389, 389, 414, 414, 487, 487, 495, 495, 526, 526, 530, 530, 684, 684, 737, 737, 812, 812, 879, 879, 953, 953, 971, 971]}}, "density_of_states": {"bin_width_cm-1": 50, "percent_of_modes": [2, 8, 8, 9, 10, 10, 8, 5, 4, 6, 8, 1, 0, 3, 3, 2, 3, 4, 2, 5]}, "mean_frequency_cm-1": 406, "mean_frequency_by_element_cm-1": {"Zr": 233, "Ge": 302, "O": 469}, "debye_temperature_of_the_mean_frequency_K": 779, "widest_gap_cm-1": 79, "branch_groups": [{"branches": 42, "range_cm-1": [0, 594], "kinetic_energy_percent": {"O": 60, "Ge": 26, "Zr": 14}}, {"branches": 12, "range_cm-1": [673, 990], "kinetic_energy_percent": {"O": 91}}], "zero_point_energy_meV_per_atom": 75.5, "vibrational_free_energy_meV_per_atom": {"50 K": 75, "100 K": 74, "200 K": 64, "298 K": 48, "600 K": -36, "1000 K": -201}, "vibrational_entropy_J_per_K_mol_atoms": {"50 K": 1.6, "100 K": 5.1, "200 K": 12.7, "298 K": 19.1, "600 K": 33.4, "1000 K": 45.3}, "isochoric_heat_capacity_J_per_K_mol_atoms": {"50 K": 3.0, "100 K": 7.7, "200 K": 14.2, "298 K": 17.9, "600 K": 22.5, "1000 K": 24.0}, "isochoric_specific_heat_at_298_K_J_per_g_K": 0.486, "mean_on_site_force_constant_N_per_m": {"Zr": 400, "Ge": 593, "O": 281}, "rms_displacement_along_one_axis_at_298_K_Å": null, "rms_displacement_along_one_axis_at_0_K_Å": null, "rms_displacement_by_axis_at_298_K_Å": null}, "ground_state": {"method": "r²SCAN", "program": "dft", "energy_above_hull_meV_per_atom": 69, "magnetic_order": "none"}, "notes_on_the_results": {"notes": ["No mode is imaginary at the wavevectors that were calculated. Between them the interpolation dips to 8i cm⁻¹ in a few modes, which is probably its own error. Calculated directly at q = (0, 2/3, 0), where it gave 8i, the lowest mode is 15 cm⁻¹.", "The mode of 11 cm⁻¹ at the zone-boundary point q = (1, 0, 0) is within the calculation's noise of zero, and so might be imaginary.", "The zone's boundary is listed only where a wave doubles the cell. The softest mode there has 63% of its kinetic energy on O, 22% on Ge and 15% on Zr. O moves furthest.", "The displacements are unsettled and may be far off, and the sums at 50 to 200 K are less sure than the rest, since they rest on the longest waves, which the interpolation makes too soft.", "The dispersion's lines are in the reciprocal axes of the conventional cell, and run from Γ up to the wave that doubles the primitive cell. A point with * is interpolated, which is least sure for the lowest branches, and can make a real mode imaginary. At ζ = 0 the longitudinal modes have their shift for that direction. Here the interpolation may well make the lowest modes too soft."]}, "run_times": {"this_property": ["r²SCAN single point, 30 runs (18 atoms): from 14 s (36 k-points) to 50 s (4×4×4 k-mesh) on 4 vCPUs (AMD EPYC), summing to 16 min.", "r²SCAN single point, 124 runs: from 13 s (54 atoms, 12 k-points) to 44 s (36 atoms, 32 k-points) on 16 vCPUs, summing to 41 min.", "r²SCAN DFPT permittivity and Born charges with their ground state (18 atoms, 36 k-points, further k-points of its own for the field's response): 20 s on 16 vCPUs (AMD EPYC).", "phonopy, phonon spectrum and thermal properties from given force constants (18 atoms): 12 s on 4 vCPUs (Intel Xeon).", "phonopy, phonon density of states from given force constants (18 atoms): 4 s on 4 vCPUs (Intel Xeon).", "phonopy, phonon dispersion from given force constants (18 atoms): 2 s on 4 vCPUs (Intel Xeon).", "Together these used 12 vCPU-hours."]}}